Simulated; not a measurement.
{"formula": "TiNbCu", "space_group": "P2_1/m", "property": "plasma frequency and Fermi velocity", "method": {"name": "r²SCAN", "program": "The DFT code and BoltzTraP2 26.3.1", "known_error": "In our tests on 28 metals, its plasma frequencies missed the measured ones by 13% in the median and were mostly too high, most of all in the magnets Fe and FeSn, at 1.7 and 2.6 times the measured."}, "notes": ["BoltzTraP2 interpolated the bands from 4560 irreducible k-points. The sums over the Fermi surface are at 300 K, without spin–orbit coupling. The plasma frequency is Drude's, unscreened. All electrons are taken to have one mean free path λ, which isn't calculated. Correlations that make electrons heavier are left out.", "These are the figures of the magnetic order that is given, and can change much with that order.", "The remaining notes are on the crystal's structure and ground state.", "r²SCAN can give a metal moments that are too large, or that the real one lacks, and can choose the wrong order."], "caution": "The crystal's structure or ground state is in some doubt; see the notes after the results.", "structure": {"cell": {"a": 2.797, "b": 4.387, "c": 7.625, "beta": 96.01}, "sites": [["Ti", "2e", 0.0082, 0.25, 0.2085], ["Nb", "2e", 0.6737, 0.25, 0.5784], ["Cu", "2e", 0.4481, 0.25, 0.9104]], "relaxed_in": "r²SCAN", "starting_structure": "a calculated one from the Alexandria database"}, "values": {"plasma_frequency_eV": 3.47, "rms_fermi_velocity_1e5_m_per_s": 3.11, "resistivity_times_mean_free_path_1e-16_ohm_m2": 14.1, "lowest_plasma_frequency_eV": 3.11, "highest_plasma_frequency_eV": 3.76, "resistivity_times_mean_free_path_along_best_axis_1e-16_ohm_m2": 12.6, "resistivity_times_mean_free_path_along_worst_axis_1e-16_ohm_m2": 18.5, "spin_polarisation_of_current_percent": -11}, "ground_state": {"method": "r²SCAN", "program": "dft", "energy_above_hull_meV_per_atom": 74, "magnetic_order": "ferromagnetic", "kind_of_order_is_decided_in_this_method": false}, "notes_on_the_results": {"notes": ["The plasma frequency is 3.76 eV at 3° from the normal to the bc plane, 3.52 along b and 3.11 at 3° from c, with a root mean square of 3.47.", "The resistivity times λ is 18.5 × 10⁻¹⁶ Ω m² at 3° from c and 12.6 across that direction, with a harmonic mean of 14.1.", "The mean plasma frequency is 2.31 eV for the majority spin and 2.59 eV for the minority spin, which add in squares. In these sums the two spins have 0.42 and 0.32 states per eV and atom, with root-mean-square velocities of 2.76 and 3.51 × 10⁵ m/s. With one relaxation time, the current's spin polarisation is 11%, in favour of the minority spin.", "The remaining notes are on the crystal's structure and ground state.", "Another structure of this formula, one from Alexandria in space group P4/nmm, lies 53 meV per atom below the crystal.", "The magnetic order is undecided, since the lowest states are too close to rank with confidence."]}, "run_times": {"this_property": ["r²SCAN single point with band energies, 13 runs (6 atoms, 1,008 k-points, spin-polarised): from 29 s (bands at 814 k-points) to 59 s (bands at 760 k-points) on 16 vCPUs, summing to 9.4 min.", "BoltzTraP2, band interpolation and Boltzmann transport, 3 runs (6 atoms, 11 bands): from 5 s (244 irreducible k-points) to 14 s (1,628 irreducible k-points) on 4 vCPUs (Intel Xeon), summing to 25 s.", "BoltzTraP2, band interpolation and Boltzmann transport (6 atoms, 11 bands, 4,560 irreducible k-points): 3.5 min on 32 vCPUs (AMD EPYC).", "Together these used 4.4 vCPU-hours."]}}